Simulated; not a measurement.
{"series": "Loss of CO from M(MeCp)(CO)2 as a neutral molecule, in the gas", "what_changes": "the central atom, M", "about": "These values are gathered from the members' own records, and the series may have further members that aren't given here. A pair of members is compared in the methods that have both. The methods disagree on it if two put it in opposite orders, each by more than any stated margin, and it's otherwise too close to tell if one is within that margin. Signs are counted likewise. A percentage is null where the mean size is within the margin. Agreement between methods doesn't show that they're right.", "quantities": [{"quantity": "the reaction's enthalpy at 298 K, in kJ/mol", "methods_and_checks": ["Single points, in Gaussian bases, on PBE0-D3(BJ) structures, with shared vibrational and spin–orbit terms. CCSD(T) is in a triple-zeta basis, with MP2's correction to quadruple zeta. A member may never have been made. The check that follows covers only the members that are marked as within it. On 25 measured binding enthalpies of neutral ligands (mostly CO on transition metals, and amines and ethers on group 13), ωB97M-V is off by a mean of 13 kJ/mol (12%), and misses the marks that were set beforehand."], "members": [{"member": "Co(MeCp)(CO)2", "note": "It's within the check. ωB97M-V's reaction energy is 66 kJ/mol below CCSD(T)'s 192 (both electronic), so the main value is unsure. CCSD(T) is unsure for Co(MeCp)(CO)2, whose T1 diagnostic is 0.042. Its own record has more doubts.", "ωB97M-V": 116.1, "PBE0-D3(BJ)": 139.4, "r²SCAN-D4": 195.8, "ωB97M(2)": 305.5, "CCSD(T)": 181.8}, {"member": "Rh(MeCp)(CO)2", "note": "The DFT code warned of Rh(MeCp)(CO) in r²SCAN-D4 (changed spin), so that method's value is less sure. In ωB97M-V the triplet of Rh(MeCp)(CO) is only 12 kJ/mol higher, which is too little to be sure of its spin.", "ωB97M-V": 207.0, "PBE0-D3(BJ)": 236.0, "r²SCAN-D4": 248.7, "ωB97M(2)": 231.1, "CCSD(T)": 222.3}, {"member": "Ir(MeCp)(CO)2", "note": "In ωB97M-V the broken-symmetry singlet (a mixture of spins, with ⟨S²⟩ = 0.56 in ωB97M-V) of Ir(MeCp)(CO) is only 6 kJ/mol higher, which is too little to be sure of its spin.", "ωB97M-V": 270.8, "PBE0-D3(BJ)": 297.0, "r²SCAN-D4": 297.2, "ωB97M(2)": 295.0, "CCSD(T)": 282.8}], "agreement": {"margin": 4.0, "all methods": {"on_each_member's_sign": {"agree": 3, "disagree": 0}, "on_each_pair's_order": {"agree": 1, "disagree": 2}}, "PBE0-D3(BJ) against ωB97M-V": {"on_each_member's_sign": {"agree": 3, "disagree": 0}, "on_each_pair's_order": {"agree": 3, "disagree": 0}, "mean_difference": 26.2, "mean_absolute_difference_as_percent_of_the_mean_size": 13.2, "mean_absolute_difference_in_changes_between_members_as_percent_of_their_mean_size": 3.7}, "r²SCAN-D4 against ωB97M-V": {"on_each_member's_sign": {"agree": 3, "disagree": 0}, "on_each_pair's_order": {"agree": 3, "disagree": 0}, "mean_difference": 49.3, "mean_absolute_difference_as_percent_of_the_mean_size": 24.9, "mean_absolute_difference_in_changes_between_members_as_percent_of_their_mean_size": 34.5}, "ωB97M(2) against ωB97M-V": {"on_each_member's_sign": {"agree": 3, "disagree": 0}, "on_each_pair's_order": {"agree": 1, "disagree": 2}, "mean_difference": 79.2, "mean_absolute_difference_as_percent_of_the_mean_size": 40.0, "mean_absolute_difference_in_changes_between_members_as_percent_of_their_mean_size": 106.9}, "CCSD(T) against ωB97M-V": {"on_each_member's_sign": {"agree": 3, "disagree": 0}, "on_each_pair's_order": {"agree": 3, "disagree": 0}, "mean_difference": 31.0, "mean_absolute_difference_as_percent_of_the_mean_size": 15.7, "mean_absolute_difference_in_changes_between_members_as_percent_of_their_mean_size": 34.7}}}, {"quantity": "the length of the bond that breaks, in Å", "methods_and_checks": ["Relaxed in PBE0-D3(BJ), in the DFT code. On 33 measured gas-phase bond lengths, PBE0-D3(BJ) is off by a mean of 0.009 Å (0.5%), and passes the marks that were set beforehand."], "members": [{"member": "Co(MeCp)(CO)2", "PBE0-D3(BJ)": 1.724}, {"member": "Rh(MeCp)(CO)2", "PBE0-D3(BJ)": 1.849}, {"member": "Ir(MeCp)(CO)2", "PBE0-D3(BJ)": 1.843}]}]}